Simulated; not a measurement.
{"formula": "Ba2Ag2ZnO2Se2", "space_group": "Cmce", "property": "spin–orbit splittings at the band edges", "method": {"name": "r²SCAN with spin–orbit coupling", "program": "dft", "known_error": "In our tests on 11 semiconductors with no atom heavier than tellurium, r²SCAN's split-off energies were typically 5% under the measured ones (in Carrier and Wei, arXiv:cond-mat/0403409), while its gaps are usually too narrow, and its spin splittings have had only one test against measurement (Sakano et al., arXiv:1205.3005)."}, "notes": ["The bands, and so the gap, were made self-consistent with spin–orbit coupling, with no atom moved.", "The crystal has an inversion, which with time reversal keeps every level twofold, so no band's spins are split.", "The remaining notes are on the crystal's structure and ground state.", "r²SCAN puts Cu's and Ag's filled d levels too high, so such a compound's gap is typically 0.6 to 1.1 eV too narrow, and can close."], "structure": {"cell": {"a": 20.159, "b": 6.063, "c": 6.063}, "sites": [["Ag", "8e", 0.25, 0.2476, 0.25], ["Ba", "8d", 0.4131, 0, 0], ["Zn", "4a", 0, 0, 0], ["O", "8f", 0, 0.2156, 0.2156], ["Se", "8d", 0.163, 0, 0]], "relaxed_in": "r²SCAN", "starting_structure": "a calculated one from the Materials Project"}, "values": {"r²SCAN_gap_without_the_coupling_eV": 1.53, "r²SCAN_gap_with_the_coupling_eV": 1.44, "valence_top_at": "Γ", "conduction_bottom_at": "Γ", "valence_spin_splitting_meV": 0, "valence_spin_splitting_coefficient_α_eV_Å": 0, "conduction_spin_splitting_meV": 0, "conduction_spin_splitting_coefficient_α_eV_Å": 0}, "ground_state": {"method": "r²SCAN", "program": "dft", "energy_above_hull_meV_per_atom": 21, "magnetic_order": "none"}, "notes_on_the_results": {"notes": ["Without the coupling, neither edge is a threefold level that lies clear of the other bands, so no split-off energy is given."]}, "run_times": {"this_property": ["r²SCAN+SOC single point with band energies (18 atoms, 36 k-points, with a search for the band edges over many further k-points): 34 s on 16 vCPUs (AMD EPYC)."]}}